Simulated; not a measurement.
{"formula": "C20H32Ag2N6O6P2", "space_group": "P-1", "property": "band gap under pressure", "method": {"name": "r²SCAN+rVV10, from cells of slightly less and more volume with the shape and atoms relaxed, at 0 K", "program": "dft", "known_error": "In our tests of r²SCAN on nine mostly stiff crystals without moments, the gap's dE/d ln V was on average 1.0 eV from the measured one and its dE/dP 7 meV per GPa, though a soft crystal's error per GPa can be many times that."}, "notes": ["Its molecules, chains or layers are only weakly bound to one another, so the modulus, and any slope per GPa, is rough.", "The remaining notes are on the crystal's structure and ground state.", "r²SCAN+rVV10 puts Cu's and Ag's filled d levels too high, so such a compound's gap is typically 0.6 to 1.1 eV too narrow, and can close."], "values": {"gap_slope_with_pressure_meV_per_GPa": -140, "gap_slope_with_log_volume_eV": 2.61, "least_direct_gap_slope_with_log_volume_eV": 2.57, "hydrostatic_bulk_modulus_GPa": 18.6}, "structure": {"cell": {"a": 6.958, "b": 9.715, "c": 10.101, "alpha": 95.13, "beta": 108.65, "gamma": 107.25}, "sites": [["Ag", "2i", 0.0375, 0.4082, 0.3537], ["C", "2i", 0.0518, 0.8791, 0.4566], ["C", "2i", 0.1096, 0.7496, 0.412], ["C", "2i", 0.1601, 0.1381, 0.5557], ["C", "2i", 0.172, 0.1359, 0.1724], ["C", "2i", 0.2113, 0.0184, 0.5125], ["C", "2i", 0.2666, 0.4055, 0.0866], ["C", "2i", 0.3089, 0.1867, 0.982], ["C", "2i", 0.3799, 0.6114, 0.872], ["C", "2i", 0.458, 0.8413, 0.7966], ["C", "2i", 0.464, 0.6271, 0.6556], ["P", "2i", 0.2446, 0.3334, 0.2466], ["O", "2i", 0.0112, 0.3762, 0.5828], ["O", "2i", 0.2516, 0.803, 0.1022], ["O", "2i", 0.2696, 0.7713, 0.3756], ["N", "2i", 0.3174, 0.1093, 0.1025], ["N", "2i", 0.36, 0.6808, 0.7456], ["N", "2i", 0.3991, 0.3462, 0.0276], ["H", "2i", 0.007, 0.0963, 0.0942], ["H", "2i", 0.1037, 0.3755, 0.0068], ["H", "2i", 0.1406, 0.1551, 0.9106], ["H", "2i", 0.1763, 0.0743, 0.2583], ["H", "2i", 0.2644, 0.7956, 0.2003], ["H", "2i", 0.2689, 0.906, 0.0971], ["H", "2i", 0.2854, 0.2454, 0.6003], ["H", "2i", 0.2861, 0.6473, 0.9272], ["H", "2i", 0.3394, 0.5256, 0.1164], ["H", "2i", 0.3141, 0.4922, 0.8354], ["H", "2i", 0.3767, 0.0337, 0.5232], ["H", "2i", 0.3621, 0.8756, 0.8514], ["H", "2i", 0.4036, 0.1532, 0.9259], ["H", "2i", 0.3829, 0.5082, 0.6186], ["H", "2i", 0.4419, 0.6774, 0.5616], ["H", "2i", 0.4524, 0.8946, 0.7053]], "relaxed_in": "r²SCAN+rVV10", "starting_structure": "a measured one from the Crystallography Open Database"}, "ground_state": {"method": "r²SCAN+rVV10", "program": "dft", "energy_above_hull_meV_per_atom": 270, "band_gap_eV": 2.59, "magnetic_order": "none"}, "notes_on_the_results": {"notes": ["With 2% less and more volume (steps of 0.02 in ln V), and the shape and atoms relaxed, the pressure changes by +0.40 and −0.34 GPa, which is a bulk modulus of 18.6 GPa. Each 1% of volume changes a by 0.04%, b by 0.16% and c by 0.63%, and the angles too.", "The r²SCAN+rVV10 gap changes by −53 meV when squeezed and by +52 meV when stretched, so dE/d ln V is 2.61 eV and dE/dP is −140.0 meV per GPa.", "The least direct gap changes by −52 meV when squeezed and by +51 meV when stretched, so its dE/d ln V is 2.57 eV and its dE/dP is −138.2 meV per GPa."]}, "run_times": {"this_property": ["r²SCAN+rVV10 relaxation in a fixed cell, 11 runs (68 atoms, 72 k-points): from 40 s (5 steps) to 3.1 min (9 steps) on 16 vCPUs, summing to 18 min.", "r²SCAN+rVV10 single point with band energies, 3 runs (68 atoms, 18 k-points, bands at 38 k-points): 10 to 30 s each on 16 vCPUs, summing to 56 s.", "Together these used 5.0 vCPU-hours."]}}